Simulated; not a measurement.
{"formula": "Na2CuP", "space_group": "Cmcm", "property": "lattice thermal conductivity", "of": {"temperature_K": 300}, "method": {"name": "the phonons' Boltzmann equation with three-phonon, four-phonon and isotope scattering, and wave-like tunnelling between branches, on forces from r²SCAN", "program": "The DFT code, phono3py 4.13 and FourPhonon 1.3, with our own scripts for the force constants", "known_error": "In our test of r²SCAN near 300 K on 44 crystals that are bonded in three dimensions, it lay typically 13% above single crystals' measured values and 50% above polycrystals', and one in ten was off by a factor of 2."}, "notes": ["The conductivity is a mean over directions, for the perfect lattice as it is at 0 K, whether or not that survives to this temperature.", "The force constants were fitted to the forces in 140 randomly displaced supercells, with Born charges found by perturbation theory with r²SCAN.", "The strongest bonds set the cubic forces' share, which says little of a loosely held atom.", "The carriers' medians are weighted by the heat that each mode carries, and that of the free path needn't be the product of the other two. These medians follow whichever modes still carry the heat, so more scattering can raise them.", "Branches are counted from the lowest at each wavevector.", "The phonons' mesh has 1,386 wavevectors, and a listed mode's share of the heat is that of all its equivalent wavevectors together. The modes nearest Γ also stand for the longer waves that the mesh misses, so their shares, and those of the lowest frequencies, depend on the mesh.", "Tunnelling between branches is in the conductivity, and is left out of the shares of the heat and of the medians.", "Wavevectors q are in the reciprocal axes of the conventional cell."], "structure": {"cell": {"a": 8.632, "b": 6.928, "c": 5.186}, "sites": [["Na", "8g", 0.1728, 0.3573, 0.25], ["Cu", "4a", 0, 0, 0], ["P", "4c", 0, 0.7398, 0.25]], "relaxed_in": "r²SCAN", "starting_structure": "a measured one from the Crystallography Open Database"}, "values": {"conductivity_W_per_m_K": 3.0, "conductivity_by_axis_W_per_m_K": {"a": 2.8, "b": 2.5, "c": 3.9}, "isotopically_pure_conductivity_W_per_m_K": 3.1, "conductivity_in_100_nm_grains_W_per_m_K": 2.6, "conductivity_by_axis_within_one_100_nm_grain_W_per_m_K": {"a": 2.3, "b": 2.0, "c": 3.4}, "frequency_below_which_heat_is_carried_in_100_nm_grains_cm-1": {"50%": 74, "90%": 162}, "percent_of_heat_by_the_lowest_three_branches_in_100_nm_grains": 68, "lattice_thermal_diffusivity_mm2_per_s": 1.5, "isochoric_heat_capacity_MJ_per_m3_K": 2.0, "heat_carriers": {"median_free_path_nm": 11, "median_speed_km_per_s": 2.4, "median_lifetime_ps": 4.3, "percent_of_heat_capacity_that_carries_half_the_heat": 2.5}, "frequency_below_which_heat_is_carried_cm-1": {"50%": 67, "90%": 153}, "percent_of_heat_by_frequency_cm-1": {"0 to 20": 4, "20 to 40": 19, "40 to 60": 20, "60 to 80": 20, "80 to 100": 11, "100 to 120": 6, "120 to 140": 7, "140 to 160": 4, "160 to 180": 3, "180 to 200": 2, "over 200": 3}, "percent_of_heat_by_branch": {"1": 23, "2": 26, "3": 24, "4": 2, "5": 2, "6": 2, "7 to 24": 22}, "modes_that_carry_the_most_heat": [{"branch": 3, "at": "q = (1/7, 1/9, 1/11)", "equivalent_wavevectors": 8, "frequency_cm-1": 46, "speed_km_per_s": 4.9, "lifetime_ps": 9.1, "percent_of_heat": 1.7}, {"branch": 2, "at": "q = (1/7, 1/9, 1/11)", "equivalent_wavevectors": 8, "frequency_cm-1": 31, "speed_km_per_s": 3.8, "lifetime_ps": 14, "percent_of_heat": 1.6}, {"branch": 3, "at": "q = (1/7, 0, 0)", "equivalent_wavevectors": 2, "frequency_cm-1": 28, "speed_km_per_s": 4.9, "lifetime_ps": 23, "percent_of_heat": 1.4}, {"branch": 3, "at": "q = (0, 1/9, 0)", "equivalent_wavevectors": 2, "frequency_cm-1": 27, "speed_km_per_s": 5.0, "lifetime_ps": 23, "percent_of_heat": 1.3}, {"branch": 3, "at": "q = (0, 1/9, 1/11)", "equivalent_wavevectors": 4, "frequency_cm-1": 44, "speed_km_per_s": 5.2, "lifetime_ps": 10, "percent_of_heat": 1.2}, {"branch": 2, "at": "q = (0, 0, 1/11)", "equivalent_wavevectors": 2, "frequency_cm-1": 22, "speed_km_per_s": 3.7, "lifetime_ps": 33, "percent_of_heat": 1.2}, {"branch": 2, "at": "q = (0, 1/9, 0)", "equivalent_wavevectors": 2, "frequency_cm-1": 20, "speed_km_per_s": 3.6, "lifetime_ps": 36, "percent_of_heat": 1.1}, {"branch": 3, "at": "q = (1/7, 1/9, 0)", "equivalent_wavevectors": 4, "frequency_cm-1": 33, "speed_km_per_s": 4.1, "lifetime_ps": 14, "percent_of_heat": 1.0}], "heat_capacity_weighted_anharmonic_linewidth_percent_of_frequency": 2.6, "cubic_forces_at_classical_thermal_displacements_percent_of_harmonic": 24, "four_phonon_percent_of_heat_carrying_phonons_scattering": 12, "tunnelling_percent_of_conductivity": 7}, "ground_state": {"method": "r²SCAN", "program": "dft", "energy_above_hull_meV_per_atom": 0, "magnetic_order": "none"}, "notes_on_the_results": {"notes": ["The conductivity would be 15% higher without four-phonon scattering, and 1% lower in the relaxation-time approximation.", "Our own correction for the longest sound waves, which phono3py's mesh samples poorly, gives 7% of the conductivity.", "The grains' walls are taken to scatter every phonon. The conductivity in grains includes 0.22 W/(m K) of tunnelling, which was calculated again with the walls' scattering added to the modes' widths. The values by axis within one grain include tunnelling.", "Tunnelling isn't calculated again for the mean values without four-phonon scattering and with one isotope of each element, but is held at 0.22 W/(m K).", "By the fitted force constants, the lowest optical mode at Γ is 108 cm⁻¹, moving the atoms mostly along a, with 99% of its kinetic energy on Cu; and the lowest mode of the waves that double the cell, at the zone-boundary point q = (1, 0, 0), is 63 cm⁻¹, moving the atoms mostly along b, with 63% of its kinetic energy on Cu, 26% on P and 11% on Na. A mode can be low because its atoms are heavy, so these shares needn't show which atom is held most loosely.", "A separate calculation of its harmonic spectrum, by frozen waves, found no imaginary mode at its own wavevectors.", "The remaining notes are on the crystal's structure and ground state.", "At its size, the gap in r²SCAN is typically 20 to 40% too narrow, by our tests, and can be under half the real one."]}, "run_times": {"this_property": ["Drawing of randomly displaced supercells: 1 s on 4 vCPUs (AMD EPYC).", "r²SCAN single point, 52 runs: from 8 s (40 atoms, 9 k-points) to 24 s (40 atoms, 24 k-points) on 16 vCPUs, summing to 11 min.", "r²SCAN single point, 92 runs: from 11 s (24 atoms, 9 k-points) to 35 s (40 atoms, 8 k-points) on 4 vCPUs (AMD EPYC), summing to 37 min.", "r²SCAN DFPT permittivity and Born charges with their ground state (8 atoms, 144 k-points, 480-point k-mesh for the density and further k-points of its own for the field's response): 27 s on 16 vCPUs (AMD EPYC).", "phono3py and FourPhonon, phonon Boltzmann transport with three-phonon scattering and randomly sampled four-phonon processes, after a fit of force constants to given forces (8 atoms, 1,386 three-phonon q-points): 4.1 min on 16 vCPUs (Intel Xeon).", "Together these used 6.6 vCPU-hours."]}}